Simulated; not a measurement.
{"formula": "Ag3Sn", "space_group": "Pmmn", "property": "lattice thermal conductivity", "of": {"temperature_K": 300}, "method": {"name": "the phonons' Boltzmann equation with three-phonon, four-phonon and isotope scattering but none by electrons, and wave-like tunnelling between branches, on forces from r²SCAN", "program": "The DFT code, phono3py 4.13 and FourPhonon 1.3, with our own scripts for the force constants", "known_error": "In our test on six metals, against the lattice's part in published calculations that have the electrons' scattering, three came within 15% and three were about 2 to 4 times too high, and four carbides and nitrides that we checked for their high values were 4 to 9 times too high."}, "notes": ["The conductivity is a mean over directions, for the perfect lattice as it is at 0 K, whether or not that survives to this temperature.", "The force constants were fitted to the forces in 140 randomly displaced supercells, without the long-range forces of Born charges, which need a gap.", "In r²SCAN the crystal has no gap, or one of under 0.1 eV. Heat that electrons carry, which is most of a good metal's, is left out, and so is their scattering of phonons. In our test, InAs, InSb and black phosphorus, whose calculated gaps are under 0.1 eV, came within 13% of their measured conductivities. Cu, TiC and θ-TaN came within 15% of the lattice's part in published calculations that have that scattering, but W was 4 times as high. Al was about 2 to 3.5 times as high as published even without it.", "The strongest bonds set the cubic forces' share, which says little of a loosely held atom.", "The carriers' medians are weighted by the heat that each mode carries, and that of the free path needn't be the product of the other two. These medians follow whichever modes still carry the heat, so more scattering can raise them.", "Branches are counted from the lowest at each wavevector.", "The phonons' mesh has 1,287 wavevectors, and a listed mode's share of the heat is that of all its equivalent wavevectors together. The modes nearest Γ also stand for the longer waves that the mesh misses, so their shares, and those of the lowest frequencies, depend on the mesh. The four-phonon rates are sampled at random, so the lifetime and share of a mode that is scattered mostly that way can be far off.", "Tunnelling between branches is in the conductivity, and is left out of the shares of the heat and of the medians. Tunnelling isn't calculated again for any figure in grains, with one isotope or without four-phonon scattering.", "The grains' walls are taken to scatter every phonon.", "The heat capacity and the diffusivity too are the vibrations' alone.", "The supercells' electrons are smeared by 0.2 eV, which weakens any anomaly that comes from the Fermi surface.", "Wavevectors q are in the reciprocal axes of the conventional cell.", "The values leave out spin–orbit coupling.", "The remaining notes are on the crystal's structure and ground state.", "r²SCAN puts grey tin, the reference for Sn, about 0.1 eV per atom too far below white tin, the metal (against the real difference in Mehl et al., arXiv:2010.07168). So a metal's formation energy can be about 0.1 eV too high for each Sn atom, as our fit to measured intermetallics also finds, with a wide scatter. That changes its energy above the hull only where elemental Sn is a competing phase."], "caution": "Some of these results are doubtful; see the notes after them.", "structure": {"origin_choice": 2, "cell": {"a": 4.802, "b": 6.005, "c": 5.22}, "sites": [["Ag", "2a", 0.25, 0.25, 0.1736], ["Ag", "4e", 0.25, 0.0004, 0.6623], ["Sn", "2b", 0.25, 0.75, 0.1676]], "relaxed_in": "r²SCAN", "starting_structure": "a measured one from the Crystallography Open Database"}, "values": {"conductivity_W_per_m_K": 1.1, "conductivity_by_axis_W_per_m_K": {"a": 1.4, "b": 1.0, "c": 0.92}, "isotopically_pure_conductivity_W_per_m_K": 1.1, "conductivity_in_100_nm_grains_W_per_m_K": 0.99, "lattice_thermal_diffusivity_mm2_per_s": 0.52, "isochoric_heat_capacity_MJ_per_m3_K": 2.16, "heat_carriers": {"median_free_path_nm": 4.8, "median_speed_km_per_s": 1.4, "median_lifetime_ps": 3.2, "percent_of_heat_capacity_that_carries_half_the_heat": 1.8}, "frequency_below_which_heat_is_carried_cm-1": {"50%": 42, "90%": 102}, "percent_of_heat_by_frequency_cm-1": {"0 to 20": 17, "20 to 40": 30, "40 to 60": 20, "60 to 80": 9, "80 to 100": 13, "100 to 120": 9, "over 120": 3}, "percent_of_heat_by_branch": {"1": 16, "2": 19, "3": 30, "4": 2, "5": 1, "6": 1, "7 to 24": 31}, "modes_that_carry_the_most_heat": [{"branch": 3, "at": "q = (1/13, 0, 0)", "equivalent_wavevectors": 2, "frequency_cm-1": 19, "speed_km_per_s": 3.6, "lifetime_ps": 35, "percent_of_heat": 3.5}, {"branch": 3, "at": "q = (1/13, 1/9, 1/11)", "equivalent_wavevectors": 8, "frequency_cm-1": 34, "speed_km_per_s": 3.3, "lifetime_ps": 10, "percent_of_heat": 2.9}, {"branch": 3, "at": "q = (1/13, 1/9, 0)", "equivalent_wavevectors": 4, "frequency_cm-1": 28, "speed_km_per_s": 3.4, "lifetime_ps": 16, "percent_of_heat": 2.8}, {"branch": 3, "at": "q = (1/13, 0, 1/11)", "equivalent_wavevectors": 4, "frequency_cm-1": 28, "speed_km_per_s": 3.4, "lifetime_ps": 16, "percent_of_heat": 2.7}, {"branch": 3, "at": "q = (0, 1/9, 0)", "equivalent_wavevectors": 2, "frequency_cm-1": 21, "speed_km_per_s": 3.4, "lifetime_ps": 23, "percent_of_heat": 2.4}, {"branch": 3, "at": "q = (0, 0, 1/11)", "equivalent_wavevectors": 2, "frequency_cm-1": 19, "speed_km_per_s": 3.3, "lifetime_ps": 23, "percent_of_heat": 2.1}, {"branch": 3, "at": "q = (0, 1/9, 1/11)", "equivalent_wavevectors": 4, "frequency_cm-1": 28, "speed_km_per_s": 3.2, "lifetime_ps": 12, "percent_of_heat": 1.9}, {"branch": 3, "at": "q = (2/13, 1/9, 1/11)", "equivalent_wavevectors": 8, "frequency_cm-1": 47, "speed_km_per_s": 3.2, "lifetime_ps": 4.8, "percent_of_heat": 1.1}], "heat_capacity_weighted_anharmonic_linewidth_percent_of_frequency": 7.1, "cubic_forces_at_classical_thermal_displacements_percent_of_harmonic": 28, "four_phonon_percent_of_heat_carrying_phonons_scattering": 20, "tunnelling_percent_of_conductivity": 19}, "ground_state": {"method": "r²SCAN", "program": "dft", "energy_above_hull_meV_per_atom": 19, "magnetic_order": "none"}, "notes_on_the_results": {"notes": ["The conductivity would be 24% higher without four-phonon scattering, and unchanged in the relaxation-time approximation.", "Our own correction for the longest sound waves, which phono3py's mesh samples poorly, gives 9% of the conductivity.", "At 300 K its phonons are strongly damped. Heat then also shifts their frequencies, which is left out, and can change the value by a third or more.", "A separate calculation of its harmonic spectrum, by frozen waves, found no imaginary mode at its own wavevectors."]}, "run_times": {"this_property": ["Drawing of randomly displaced supercells: 1 s on 4 vCPUs (Intel Xeon).", "r²SCAN single point, 144 runs: from 10 s (24 atoms, 30 k-points) to 1.8 min (40 atoms, 32 k-points) on 16 vCPUs, summing to 71 min.", "phono3py and FourPhonon, phonon Boltzmann transport with three-phonon scattering and randomly sampled four-phonon processes, after a fit of force constants to given forces (8 atoms, 1,287 three-phonon q-points): 3.1 min on 16 vCPUs (AMD EPYC).", "Together these used 20 vCPU-hours."]}}